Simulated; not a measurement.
{"formula": "Sc3NiRh", "space_group": "P2_1/m", "property": "plasma frequency and Fermi velocity", "method": {"name": "r²SCAN", "program": "The DFT code and BoltzTraP2 26.3.1", "known_error": "In our tests on 28 metals, its plasma frequencies missed the measured ones by 13% in the median and were mostly too high, most of all in the magnets Fe and FeSn, at 1.7 and 2.6 times the measured."}, "notes": ["BoltzTraP2 interpolated the bands from 834 irreducible k-points. The sums over the Fermi surface are at 300 K, without spin–orbit coupling. The plasma frequency is Drude's, unscreened. All electrons are taken to have one mean free path λ, which isn't calculated. Correlations that make electrons heavier are left out."], "structure": {"cell": {"a": 6.67, "b": 3.899, "c": 7.583, "beta": 109.93}, "sites": [["Sc", "2e", 0.0859, 0.25, 0.2327], ["Sc", "2e", 0.3077, 0.25, 0.9265], ["Sc", "2e", 0.6391, 0.25, 0.4019], ["Ni", "2e", 0.0606, 0.25, 0.5866], ["Rh", "2e", 0.6516, 0.25, 0.8116]], "relaxed_in": "r²SCAN", "starting_structure": "a calculated one from the Alexandria database"}, "values": {"plasma_frequency_eV": 2.47, "rms_fermi_velocity_1e5_m_per_s": 2.68, "resistivity_times_mean_free_path_1e-16_ohm_m2": 23.0, "lowest_plasma_frequency_eV": 1.75, "highest_plasma_frequency_eV": 3.23, "resistivity_times_mean_free_path_along_best_axis_1e-16_ohm_m2": 14.0, "resistivity_times_mean_free_path_along_worst_axis_1e-16_ohm_m2": 41.7}, "ground_state": {"method": "r²SCAN", "program": "dft", "energy_above_hull_meV_per_atom": 50, "magnetic_order": "none"}, "notes_on_the_results": {"notes": ["The plasma frequency is 3.23 eV along b, 2.21 at 20° from c and 1.75 at 20° from the normal to the bc plane, with a root mean square of 2.47. On their own k-mesh, these sums have 0.60 states per eV and atom at the Fermi level.", "The resistivity times λ is 14.0 × 10⁻¹⁶ Ω m² along b, 28.6 at 12° from [10−1] and 41.7 at 20° from [101], with a harmonic mean of 23.0."]}, "run_times": {"this_property": ["r²SCAN single point with band energies, 5 runs (10 atoms, 240 k-points): from 12 s (bands at 118 k-points) to 22 s (bands at 320 k-points) on 16 vCPUs (AMD EPYC), summing to 91 s.", "BoltzTraP2, band interpolation and Boltzmann transport, 3 runs (10 atoms, 7 bands): from 3 s (314 irreducible k-points) to 5 s (834 irreducible k-points) on 4 vCPUs (AMD EPYC), summing to 12 s.", "Together these used 25 vCPU-minutes."]}}